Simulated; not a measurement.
{"formula": "RbCu3O2", "space_group": "P-3m1", "property": "relaxed structure and formation energy", "method": {"name": "r²SCAN", "program": "dft", "known_error": "On oxides and halides in our tests, it missed measured formation enthalpies by 0.07 eV per atom and volumes by 1% on average. Its competing phases and elements may have used any of our builds. Put on one zero, their energies agreed within 0.13 meV per atom in nine of ten, but about one magnetic run in fifty ended in another state."}, "notes": ["A learned potential took the relaxation's first steps, and DFT finished it. No distortion of lower symmetry was looked for, except any that an order of spins or orbitals brings, so the crystal may be unstable against one.", "The hull is built from a list of measured and predicted phases of these elements, in the same method. Most of those were relaxed by a learned potential and then loosely by DFT, which in a few left the potential's cell as it was.", "In our tests the cohesive energies of 22 transition metals missed by 0.4 eV per atom on average, and a compound carries its elements' errors in proportion.", "The formation energy is relative to bcc Rb, fcc Cu and O₂ molecules.", "Our list of phases has no other structure of this formula, so none was compared.", "r²SCAN binds monovalent Cu in oxides too weakly against divalent Cu and the metal, by about 0.1 eV for each Cu atom in our test against measurement. So it makes Cu₂O unstable against CuO and Cu, though the real one is stable.", "r²SCAN puts Cu's and Ag's filled d levels too high, so such a compound's gap is typically 0.8 to 1.5 eV too narrow, and can close."], "structure": {"cell": {"a": 5.062, "c": 5.26}, "sites": [["Rb", "1a", 0, 0, 0], ["Cu", "3f", 0.5, 0, 0.5], ["O", "2d", "1/3", "2/3", 0.289]], "relaxed_in": "r²SCAN", "before_relaxation": {"source": "a calculated one, made by putting other elements into a structure from the Materials Project or the Crystallography Open Database and relaxing it with the learned potential PET-OMat", "space_group": "P-3m1", "cell": {"a": 5.142, "c": 5.277}, "sites": [["Rb", "1a", 0, 0, 0], ["Cu", "3f", 0.5, 0, 0.5], ["O", "2d", "1/3", "2/3", 0.2885]]}}, "values": {"formation_energy_eV_per_atom": -0.786, "energy_above_hull_meV_per_atom": 11, "cohesive_energy_eV_per_atom": 3.8, "band_gap_eV": 1.62, "gap_is_direct": false, "least_direct_gap_eV": 1.69, "density_g_per_cm3": 4.38, "volume_Å3_per_atom": 19.45, "magnetic_order": "none", "dimensions_of_bonding": 3, "is_polar": false, "nearest_neighbours_Å": {"Cu–O": 1.83, "Rb–O": 3.29}, "neighbours": {"Rb": "6 O at 3.29 Å [RbO₆ octahedron, angles 80 to 100°]", "Cu": "2 O at 1.83 Å (180° apart) and 4 Cu at 2.53 Å", "O": "3 Cu at 1.83 Å and 3 Rb at 3.29 Å [OCu₃Rb₃ octahedron, uneven bonds, angles 86 to 100°]"}, "shortest_distances_of_other_pairs_Å": {"Rb–Cu": 3.65}, "lowest_mixture_of_other_formulas": [{"formula": "Rb3Cu5O4", "space_group": "P2_1/c", "share_of_atoms": 0.667, "formation_energy_eV_per_atom": -0.938, "structure_is_from": "the Materials Project"}, {"formula": "CuO", "space_group": "C2/c", "share_of_atoms": 0.222, "formation_energy_eV_per_atom": -0.771, "structure_is_from": "the Materials Project"}, {"formula": "Cu", "share_of_atoms": 0.111}], "energy_above_that_mixture_meV_per_atom": 11}, "notes_on_the_results": {"notes": ["The relaxed crystal is itself among the listed phases, one built by analogy with a form of CsCu₃O₂.", "No moments survive from a start with parallel spins.", "The band gap is indirect, from A to a point near k = (0, 0, 0.14). The least direct gap lies at a point near k = (0, 0, 0.17). Here k is in the reciprocal axes of the conventional cell."]}, "run_times": {"relaxation_and_ground_state": ["r²SCAN single point, 2 runs (6 atoms): 7 s (5×5×5 k-mesh, spin-polarised) and 11 s (448 k-points) on 4 vCPUs (Intel Xeon).", "r²SCAN relaxation (6 atoms, 5×5×5 k-mesh, 5 steps): 10 s on 4 vCPUs (Intel Xeon).", "r²SCAN single point with band energies, 2 runs (6 atoms, 5×5×5 k-mesh): 6 s (bands at 11 k-points) and 11 s (bands at 76 k-points) on 4 vCPUs (Intel Xeon).", "Together these used 3.0 vCPU-minutes."]}}